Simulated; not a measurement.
{"material": "amorphous Al₀.₈Ta₀.₂O₁.₇ on 4H-SiC", "family": "amorphous insulators on GaN and silicon carbide", "design": {"channel": "4H-SiC", "host": "Al", "guest": "Ta", "share": 0.2, "nitrogen": 0}, "what": "band alignment of amorphous Al₀.₈Ta₀.₂O₁.₇ on 4H-SiC(0001)", "method": "The line-up is the mean of 10 stacks in r²SCAN, and the insulator's edges are the median of 6 vibrating cells in dielectric-dependent PBE0. All were quenched with the learned potential PET-MAD. The channel's edges are HSE06's, with spin–orbit coupling. The code is our DFT code, but for the channel's lattice and spin–orbit shift and the permittivity, which are VASP's. The interfaces are abrupt, with no interlayer. A stack has a gap if r²SCAN gives it over 0.3 eV at its one k-point. The others are averaged in, and the barriers are unsound if they are the majority. VASP is version 6.6.1, in our patched build r9 for the channel, and our patched build r10 for the permittivity. Stacks and cells of the glass are tested by their structures, with limits of our own, and those that fail are left out of the means. A stack fails if no chain of bonds leads through its insulator, if it holds a molecule of N₂, or if it partly crystallised. A cell of the glass fails for either of the last two reasons, and also counts as partly crystallised if neighbouring cations' bond-order vectors q₆ overlap by over 0.5 on average. One with a bond between two anions is also run in r²SCAN on 2×2×2 k-points, and fails unless it has a gap of at least 0.5 eV there. Any that fail several tests are counted under only one. The method's own check against measurements was made without these tests. In 5 of the 6 cells of the glass that count, the conduction edge passes over a different number of empty levels in the snapshot than at rest, so its shift with the vibrations is partly a change of level. PET-MAD gives forces in two ways, as the gradient of its energy and by a quicker direct prediction, which needn't agree with it. The glass alone was quenched with the gradient. The stacks, and the glasses in the method's own check against measurements, were quenched with the direct forces. On average, the middles of the stacks' films are 92% as dense as the glass. The optical permittivity is from r²SCAN in VASP.", "check_against_measurements": {"summary": "Barriers for holes were compared with 18 photoemission values from three groups, mostly of simple oxides on GaN. A change of insulator within one group's values was 0.63 eV off, against 1.03 eV for predicting no change, but among the metal oxides alone it was hardly better than predicting no change. Barriers for electrons failed the same check (1.6 eV off, no better than no change), and oxynitrides, the interface's own dipole and the other properties are unchecked.", "properties": {"barrier for holes": {"bar": "missed, with an error in a change of 0.63 eV, where 0.5 was allowed and predicting no change gives 1.03", "least_change_taken_as_resolved": "0.65 eV"}}, "failed": {"barrier for electrons": "an error in a change of 1.63 eV, against a bar of 0.50 and 1.60 for predicting no change"}}, "known_limit": "Against 12 measured cases on GaN and SiC, ten of this method's conduction edges were within about 0.8 eV, as often high as low. MgO's was about 3 eV too low, and that of an oxide of Al and Ti 1.5 eV too high. So a change in the barrier for electrons between insulators was no better than predicting none.", "caveats": ["By our own rule, a cell is partly crystallised if its cations' strongest Bragg peak is over half a perfect crystal's. Glassy ones have 0.15 to 0.4 of it, and some lie between.", "The hybrid's gaps of these glasses can miss those of real films by about 2 eV either way. Silica's is 9.9 eV against a measured 8.9 (Afanas'ev and Stesmans, 2000), and MgO's barriers on GaN are 2.3 eV for holes and 0.1 for electrons, against a measured 1.2 and 2.8 (Supardan and colleagues, 2019)."], "against_photoemission": "This very pair wasn't compared. In the check's Al₂O₃ on 4H-SiC, the insulator's conduction edge over the channel's valence edge is 0.82 eV below one group's measured value, and the barrier for holes is 0.71 eV above one group's measured value. This design may miss by another amount.", "percent_of_stacks_with_a_gap": 100.0, "channel_gap_ev": 3.137, "values": {"electron_barrier_ev": 1.162, "hole_barrier_ev": 2.54, "insulator_gap_ev": 6.839, "density_g_cm3": 4.182, "optical_permittivity": 2.951}, "standard_errors_of_sampling": {"electron_barrier_ev": 0.208, "hole_barrier_ev": 0.189, "insulator_gap_ev": 0.082, "density_g_cm3": 0.045, "optical_permittivity": 0.032}, "tests_of_the_structures": {"stacks": {"calculated": 10, "passed": 10}, "cells_of_the_glass": {"calculated": 6, "passed": 6}}, "definitions": "The barrier for holes is the channel's valence edge less the insulator's, and that for electrons is the insulator's conduction edge less the channel's. By our own rule, the glass's valence edge passes over one filled level for every 20 anions, which in oxides usually puts it 0.2 to 0.7 eV under the highest, and with nitrogen can put it further. Its conduction edge passes over up to as many empty levels that are spread over fewer than ten atoms.", "run_times": ["r²SCAN and HSE06 on the channel's crystal in our DFT code (8 atoms): 8 s on 16 vCPUs (Intel Xeon).", "melt and quench of the insulator on the channel with PET-MAD, 10 runs (288 atoms): 744 to 1,725 s each on 16 vCPUs (AMD EPYC, Intel Xeon).", "r²SCAN relaxation of the stack in our DFT code, 10 runs (384 atoms): 143 to 605 s each on 16 vCPUs (AMD EPYC, Intel Xeon).", "melt, quench and vibrations of the glass with PET-MAD, on its energy's gradient, 6 runs (119 atoms): 4,141 to 4,448 s each on 4 vCPUs (AMD EPYC).", "r²SCAN relaxation of the glass in our DFT code, 6 runs (119 atoms): 109 to 292 s each on 16 vCPUs (AMD EPYC).", "levels of the glass in our DFT code, once with HSE06 and twice with dielectric-dependent PBE0, 6 runs (119 atoms): 168 to 453 s each on 16 vCPUs (AMD EPYC, Intel Xeon)."]}